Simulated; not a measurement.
{"formula": "V2Cr2C3", "space_group": "C2/m", "property": "electric field gradients and quadrupole couplings", "method": {"name": "r²SCAN", "program": "dft", "known_error": "In our tests on 74 crystals, none a known magnet or with a U, 83 quadrupole couplings lay typically 10% from the measured ones, but small ones can be far off, and in four salts with nearly degenerate d orbitals Fe's Mössbauer splittings were mostly 1.6 to 3 times too large."}, "notes": ["The gradients are for atoms at rest. Vzz is the tensor's principal value of largest size. A coupling is the size of eQVzz/h, for the isotope's tabulated quadrupole moment Q (Stone, IAEA, INDC(NDS)-0833, 2021). A site's number counts its element's sites in the structure's order.", "The gradients are those of the magnetic state, whose order, uneven filling of the orbitals or slight distortion can give a site a gradient or an asymmetry that the structure's symmetry forbids. Where it makes a site's atoms differ, the largest is given. An NQR line leaves out the hyperfine field of that order, which would split it.", "The remaining notes are on the crystal's structure and ground state.", "r²SCAN puts the magnetic metals Cr, Fe and Co too low in energy beside many of their compounds, so one that has been made can seem unstable, most of all where that element is among its competing phases.", "r²SCAN can give a metal moments that are too large, or that the real one lacks, and can choose the wrong order."], "caution": "Some of these results are doubtful; see the notes after them.", "structure": {"cell": {"a": 9.63, "b": 2.913, "c": 5.001, "beta": 101.41}, "sites": [["V", "4i", 0.3754, 0, 0.1123], ["Cr", "4i", 0.1389, 0, 0.3634], ["C", "2a", 0, 0, 0], ["C", "4i", 0.2479, 0, 0.7474]], "relaxed_in": "r²SCAN", "starting_structure": "a calculated one from the Alexandria database"}, "values": {"sites": {"V": {"Vzz_1e21_V_per_m2": 2.92, "asymmetry": 0.57, "Vzz_axis": "towards a neighbouring C", "isotope": "51V", "quadrupole_coupling_size_MHz": 3.67, "highest_NQR_line_MHz": 0.759}, "Cr": {"Vzz_1e21_V_per_m2": -2.97, "asymmetry": 0.06, "isotope": "53Cr", "quadrupole_coupling_size_MHz": 10.8, "highest_NQR_line_MHz": 5.38}, "C1": {"Vzz_1e21_V_per_m2": 0.33, "asymmetry": 0.41}, "C2": {"Vzz_1e21_V_per_m2": 0.25, "asymmetry": 0.89}}}, "ground_state": {"method": "r²SCAN", "program": "dft", "energy_above_hull_meV_per_atom": 37, "magnetic_order": "antiferromagnetic"}, "notes_on_the_results": {"notes": ["By Löwdin's projections, V's d orbitals hold 3.81 electrons, and dxy + dx²−y² − (dxz + dyz)/2 − dz² is −0.08, with z along the axis of Vzz. These counts move charge from anions to cations, so they compare only between sites with like neighbours, and to about 0.03 electron. A positive imbalance makes Vzz more positive, but uneven p orbitals, which aren't counted, often outweigh it.", "At Cr, C1 and C2, a coarser mesh of k-points may change the gradient by up to a quarter, or by 0.04 × 10²¹ V/m² where it is small.", "Where the asymmetry is near 1, Vzz's sign and axis say little."]}, "run_times": {"this_property": ["r²SCAN single point with electric field gradients, 2 runs (7 atoms, spin-polarised): 1.9 min (3,000 k-points) and 3.2 min (5,488 k-points) on 16 vCPUs (AMD EPYC).", "r²SCAN single point (7 atoms, 1,280 k-points, spin-polarised): 55 s on 16 vCPUs (AMD EPYC).", "Together these used 97 vCPU-minutes."]}}